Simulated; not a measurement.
{"formula": "BSeF", "space_group": "C2/m", "property": "orbital make-up of the electronic states", "method": {"name": "r²SCAN+rVV10, with Löwdin's projections of the states", "program": "our DFT code", "known_error": "In our tests on 61 crystals, our DFT code and VASP agreed within 0.05 eV on a centre and 1 point on a share nine times in ten, but another choice of orbitals often changes a share by 10 to 60% of itself, and typically moves a centre by 0.1 eV, or by 0.3 for an early metal's d and 0.7 for a metal's p."}, "notes": ["Our DFT code projects the states on free atoms' orbitals, made orthogonal by Löwdin's method, and our own script averages over energy, so counts and shares are approximate.", "A shell's centre is the mean energy of the middle 80% of its filled states, over all its element's atoms, and its marks are the means around their 10% and 90% points. Its count includes its share of the bonds, so a formally empty shell has one too.", "What a shell has below the lowest energy that is counted, as in the 2s bands of N, O and F, is left out, so its count can be short.", "Energies are from the valence-band top, and states are counted down to −12 eV. A shell may have gaps between its marks, so its centre is a mean and needn't be a level. Weight in a distant band can pull a mark far out, and the centre too.", "The shares of the highest filled and the lowest empty state are means over any states that are degenerate with them. Those within 0.3 eV can differ, since a flatter band nearby can outweigh that state.", "These states are calculated without spin–orbit coupling, which would split Se 4p.", "The remaining notes are on the crystal's structure and ground state.", "The gap in r²SCAN+rVV10 is typically 20 to 30% too narrow, by our tests."], "caution": "Some of these results are doubtful; see the notes after them.", "values": {"filled_shells": {"B 2p": {"electrons_per_atom": 1.4, "centre_eV": -4.68, "lower_mark_eV": -7.0, "upper_mark_eV": -1.4}, "Se 4p": {"electrons_per_atom": 4.0, "centre_eV": -2.81, "lower_mark_eV": -6.4, "upper_mark_eV": -0.7}, "F 2p": {"electrons_per_atom": 5.4, "centre_eV": -6.27, "lower_mark_eV": -8.5, "upper_mark_eV": -3.4}}, "shares_within_0.3_eV_of_the_valence_band_top_percent": {"Se 4p": 74, "B 2p": 19, "F 2p": 6, "the rest": 1}, "shares_within_0.3_eV_of_the_conduction_band_bottom_percent": {"B 2p": 29, "Se 4p": 22, "the rest": 49}, "shares_of_the_highest_filled_state_percent": {"Se 4p": 73, "B 2p": 19, "F 2p": 7, "the rest": 1}, "shares_of_the_lowest_empty_state_percent": {"B 2p": 32, "Se 4p": 18, "the rest": 50}}, "structure": {"cell": {"a": 11.81, "b": 3.273, "c": 5.052, "beta": 89.03}, "sites": [["B", "4i", 0.1598, 0, 0.0542], ["Se", "4i", 0.3285, 0, 0.2057], ["F", "4i", 0.074, 0, 0.2303]], "relaxed_in": "r²SCAN+rVV10", "starting_structure": "a calculated one from the Alexandria database"}, "ground_state": {"method": "r²SCAN+rVV10", "program": "our DFT code", "energy_above_hull_meV_per_atom": 88, "magnetic_order": "none"}, "notes_on_the_results": {"notes": ["The rest of the states lies in shells that aren't named, such as most elements' outer s, or in no orbital, as between the atoms. At the conduction-band bottom it is so large that the named shells are a poor description."]}, "run_times": {"this_property": ["Our DFT code, r²SCAN+rVV10 single point with density of states (6 atoms, 320 k-points, 3,564-point k-mesh for the density of states): 14 s on 16 vCPUs (Intel Xeon)."]}}